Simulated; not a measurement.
{"series": "The ions of PdCp₂₋ₙ(OH)ₙ, in the gas", "what_changes": "the number of Cp ligands that OH replaces, n", "about": "These values are gathered from the members' own records, and the series may have further members that aren't given here. A pair of members is compared in the methods that have both. The methods disagree on it if two put it in opposite orders, each by more than any stated margin, and it's otherwise too close to tell if one is within that margin. Signs are counted likewise. A percentage is null where the mean size is within the margin. Agreement between methods doesn't show that they're right.", "quantities": [{"quantity": "the vertical ionisation energy, in eV", "methods_and_checks": ["Single points in PySCF, in a triple-zeta basis with diffuse functions (quadruple zeta for CCSD(T)), on ωB97X-D3(BJ) structures, with a shared spin–orbit shift and, unless the value is vertical, zero-point energy. A member may never have been made. The check that follows covers only the members that are marked as within it. On 24 measured vertical ionisation energies of transition metals' compounds (d⁰ and d¹⁰ halides and oxides, metallocenes and two carbonyls), ωB97M-V is off by a mean of 0.22 eV (2.3%), which passes the limit of 5% that was set beforehand, as do its trends."], "members": [{"member": "PdCp2", "note": "The methods disagree on the spin of PdCp2: the singlet is lower in B2GP-PLYP-D3(BJ), by up to 0.18 eV. The relaxed PdCp2 is taken as the triplet in every method.", "ωB97M-V": 6.31, "PBE0-D3(BJ)": 6.14, "r²SCAN-D4": 6.02, "B2GP-PLYP-D3(BJ)": 5.84}, {"member": "PdCp(OH)", "note": "The methods disagree on the spin of PdCp(OH): the singlet is lower in B2GP-PLYP-D3(BJ), by up to 0.06 eV. The relaxed PdCp(OH) is taken as the triplet in every method. In the reference determinant of CCSD(T), PdCp(OH)⁺ at the neutral's structure is a mixture of spins (⟨S²⟩ is 0.92, against 0.75 for a pure doublet), which makes CCSD(T) less sure.", "ωB97M-V": 7.78, "PBE0-D3(BJ)": 7.63, "r²SCAN-D4": 7.46, "B2GP-PLYP-D3(BJ)": 7.35, "CCSD(T)": 7.63}, {"member": "Pd(OH)2", "note": "In ωB97M-V, Pd(OH)2⁺ at the neutral's structure is a mixture of spins (⟨S²⟩ is 1.51, against 0.75 for a pure doublet), and no energy is corrected for that.", "ωB97M-V": 9.94, "PBE0-D3(BJ)": 9.86, "r²SCAN-D4": 9.78, "B2GP-PLYP-D3(BJ)": 10.24, "CCSD(T)": 10.06}], "agreement": {"margin": 0.05, "all methods": {"on_each_member's_sign": {"agree": 3, "disagree": 0}, "on_each_pair's_order": {"agree": 3, "disagree": 0}}, "PBE0-D3(BJ) against ωB97M-V": {"on_each_member's_sign": {"agree": 3, "disagree": 0}, "on_each_pair's_order": {"agree": 3, "disagree": 0}, "mean_difference": -0.133, "mean_absolute_difference_as_percent_of_the_mean_size": 1.7, "mean_absolute_difference_in_changes_between_members_as_percent_of_their_mean_size": 2.5}, "r²SCAN-D4 against ωB97M-V": {"on_each_member's_sign": {"agree": 3, "disagree": 0}, "on_each_pair's_order": {"agree": 3, "disagree": 0}, "mean_difference": -0.257, "mean_absolute_difference_as_percent_of_the_mean_size": 3.2, "mean_absolute_difference_in_changes_between_members_as_percent_of_their_mean_size": 4.4}, "B2GP-PLYP-D3(BJ) against ωB97M-V": {"on_each_member's_sign": {"agree": 3, "disagree": 0}, "on_each_pair's_order": {"agree": 3, "disagree": 0}, "mean_difference": -0.2, "mean_absolute_difference_as_percent_of_the_mean_size": 5.0, "mean_absolute_difference_in_changes_between_members_as_percent_of_their_mean_size": 21.2}, "CCSD(T) against ωB97M-V": {"on_each_member's_sign": {"agree": 2, "disagree": 0}, "on_each_pair's_order": {"agree": 1, "disagree": 0}, "mean_difference": -0.015, "mean_absolute_difference_as_percent_of_the_mean_size": 1.5, "mean_absolute_difference_in_changes_between_members_as_percent_of_their_mean_size": 12.5}}}, {"quantity": "the adiabatic ionisation energy, in eV", "methods_and_checks": ["Single points in PySCF, in a triple-zeta basis with diffuse functions (quadruple zeta for CCSD(T)), on ωB97X-D3(BJ) structures, with a shared spin–orbit shift and, unless the value is vertical, zero-point energy. A member may never have been made. Each ion has the lowest form that any start reached. Other isomers weren't searched for, and may lie lower. The check that follows covers only the members that are marked as within it. On 23 measured adiabatic ionisation energies of transition metals' compounds (small oxides, carbonyls, Cp compounds and three monofluorides), ωB97M-V is off by a mean of 0.22 eV (2.9%), which passes the limit of 5% that was set beforehand, as do its trends."], "members": [{"member": "PdCp2", "note": "The methods disagree on the spin of PdCp2: the singlet is lower in B2GP-PLYP-D3(BJ), by up to 0.18 eV. The relaxed PdCp2 is taken as the triplet in every method. PdCp2⁺ keeps 1 imaginary mode, of up to 82i cm⁻¹, which pushing the atoms that way didn't remove.", "ωB97M-V": 6.03, "PBE0-D3(BJ)": 5.9, "r²SCAN-D4": 5.87, "B2GP-PLYP-D3(BJ)": 5.63}, {"member": "PdCp(OH)", "note": "The methods disagree on the spin of PdCp(OH): the singlet is lower in B2GP-PLYP-D3(BJ), by up to 0.06 eV. The relaxed PdCp(OH) is taken as the triplet in every method.", "ωB97M-V": 7.45, "PBE0-D3(BJ)": 7.32, "r²SCAN-D4": 7.22, "B2GP-PLYP-D3(BJ)": 7.12, "CCSD(T)": 7.3}, {"member": "Pd(OH)2", "ωB97M-V": 9.68, "PBE0-D3(BJ)": 9.56, "r²SCAN-D4": 9.44, "B2GP-PLYP-D3(BJ)": 9.99, "CCSD(T)": 9.84}], "agreement": {"margin": 0.05, "all methods": {"on_each_member's_sign": {"agree": 3, "disagree": 0}, "on_each_pair's_order": {"agree": 3, "disagree": 0}}, "PBE0-D3(BJ) against ωB97M-V": {"on_each_member's_sign": {"agree": 3, "disagree": 0}, "on_each_pair's_order": {"agree": 3, "disagree": 0}, "mean_difference": -0.127, "mean_absolute_difference_as_percent_of_the_mean_size": 1.6, "mean_absolute_difference_in_changes_between_members_as_percent_of_their_mean_size": 0.3}, "r²SCAN-D4 against ωB97M-V": {"on_each_member's_sign": {"agree": 3, "disagree": 0}, "on_each_pair's_order": {"agree": 3, "disagree": 0}, "mean_difference": -0.21, "mean_absolute_difference_as_percent_of_the_mean_size": 2.7, "mean_absolute_difference_in_changes_between_members_as_percent_of_their_mean_size": 2.2}, "B2GP-PLYP-D3(BJ) against ωB97M-V": {"on_each_member's_sign": {"agree": 3, "disagree": 0}, "on_each_pair's_order": {"agree": 3, "disagree": 0}, "mean_difference": -0.14, "mean_absolute_difference_as_percent_of_the_mean_size": 4.5, "mean_absolute_difference_in_changes_between_members_as_percent_of_their_mean_size": 19.5}, "CCSD(T) against ωB97M-V": {"on_each_member's_sign": {"agree": 2, "disagree": 0}, "on_each_pair's_order": {"agree": 1, "disagree": 0}, "mean_difference": 0.005, "mean_absolute_difference_as_percent_of_the_mean_size": 1.8, "mean_absolute_difference_in_changes_between_members_as_percent_of_their_mean_size": 13.9}}}, {"quantity": "the adiabatic electron affinity, in eV", "methods_and_checks": ["Single points in PySCF, in a triple-zeta basis with diffuse functions (quadruple zeta for CCSD(T)), on ωB97X-D3(BJ) structures, with a shared spin–orbit shift and, unless the value is vertical, zero-point energy. A member may never have been made. Each ion has the lowest form that any start reached. Other isomers weren't searched for, and may lie lower. The check that follows covers only the members that are marked as within it. On 36 measured adiabatic electron affinities of transition metals' compounds (mostly oxides and carbonyls, with only two halides), ωB97M-V is off by a mean of 0.20 eV (9.8%), which passes the limit of 12% that was set beforehand, as do its trends."], "members": [{"member": "PdCp2", "note": "PdCp2⁻ has 2 stretched or broken Pd–C bonds (3.02, 3.03 Å). So this value isn't comparable with an intact ion's. The methods disagree on the spin of PdCp2: the singlet is lower in B2GP-PLYP-D3(BJ), by up to 0.18 eV. The relaxed PdCp2 is taken as the triplet in every method.", "ωB97M-V": 1.42, "PBE0-D3(BJ)": 1.38, "r²SCAN-D4": 1.36, "B2GP-PLYP-D3(BJ)": 1.37}, {"member": "PdCp(OH)", "note": "The methods disagree on the spin of PdCp(OH): the singlet is lower in B2GP-PLYP-D3(BJ), by up to 0.06 eV. The relaxed PdCp(OH) is taken as the triplet in every method.", "ωB97M-V": 1.9, "PBE0-D3(BJ)": 1.76, "r²SCAN-D4": 1.7, "B2GP-PLYP-D3(BJ)": 1.87, "CCSD(T)": 1.9}, {"member": "Pd(OH)2", "ωB97M-V": 2.46, "PBE0-D3(BJ)": 2.29, "r²SCAN-D4": 2.27, "B2GP-PLYP-D3(BJ)": 2.55, "CCSD(T)": 2.63}], "agreement": {"margin": 0.05, "all methods": {"on_each_member's_sign": {"agree": 3, "disagree": 0}, "on_each_pair's_order": {"agree": 3, "disagree": 0}}, "PBE0-D3(BJ) against ωB97M-V": {"on_each_member's_sign": {"agree": 3, "disagree": 0}, "on_each_pair's_order": {"agree": 3, "disagree": 0}, "mean_difference": -0.117, "mean_absolute_difference_as_percent_of_the_mean_size": 6.1, "mean_absolute_difference_in_changes_between_members_as_percent_of_their_mean_size": 12.5}, "r²SCAN-D4 against ωB97M-V": {"on_each_member's_sign": {"agree": 3, "disagree": 0}, "on_each_pair's_order": {"agree": 3, "disagree": 0}, "mean_difference": -0.15, "mean_absolute_difference_as_percent_of_the_mean_size": 7.8, "mean_absolute_difference_in_changes_between_members_as_percent_of_their_mean_size": 13.5}, "B2GP-PLYP-D3(BJ) against ωB97M-V": {"on_each_member's_sign": {"agree": 3, "disagree": 0}, "on_each_pair's_order": {"agree": 3, "disagree": 0}, "mean_difference": 0.00333, "mean_absolute_difference_as_percent_of_the_mean_size": 2.9, "mean_absolute_difference_in_changes_between_members_as_percent_of_their_mean_size": 13.5}, "CCSD(T) against ωB97M-V": {"on_each_member's_sign": {"agree": 2, "disagree": 0}, "on_each_pair's_order": {"agree": 1, "disagree": 0}, "mean_difference": 0.085, "mean_absolute_difference_as_percent_of_the_mean_size": 3.9, "mean_absolute_difference_in_changes_between_members_as_percent_of_their_mean_size": 30.4}}}, {"quantity": "the peak of the total cross section for ionisation by electrons, in Å²", "methods_and_checks": ["The binary-encounter-Bethe (BEB) model, on PySCF's Hartree–Fock orbitals with its threshold moved to DFT's ionisation energy, or on G₀W₀'s levels from ωB97X-D3(BJ). Both have core potentials beyond Ne. On 1 measured peak cross section of a transition metal's compound, BEB on Hartree–Fock's levels is off by 0.30 Å² (2.0%), but that is too few to judge."], "members": [{"member": "PdCp2", "note": "The methods disagree on the spin of PdCp2: the singlet is lower in B2GP-PLYP-D3(BJ), by up to 0.18 eV. The relaxed PdCp2 is taken as the triplet in every method.", "BEB on Hartree–Fock's levels": 27.1, "BEB on G₀W₀'s levels": 32.2}, {"member": "PdCp(OH)", "note": "The methods disagree on the spin of PdCp(OH): the singlet is lower in B2GP-PLYP-D3(BJ), by up to 0.06 eV. The relaxed PdCp(OH) is taken as the triplet in every method.", "BEB on Hartree–Fock's levels": 17.0, "BEB on G₀W₀'s levels": 20.6}, {"member": "Pd(OH)2", "BEB on Hartree–Fock's levels": 8.18, "BEB on G₀W₀'s levels": 10.3}], "agreement": {"BEB on G₀W₀'s levels against BEB on Hartree–Fock's levels": {"on_each_member's_sign": {"agree": 3, "disagree": 0}, "on_each_pair's_order": {"agree": 3, "disagree": 0}, "mean_difference": 3.61, "mean_absolute_difference_as_percent_of_the_mean_size": 20.7, "mean_absolute_difference_in_changes_between_members_as_percent_of_their_mean_size": 15.8}}}, {"quantity": "the mean static electronic polarisability, in Å³", "methods_and_checks": ["ωB97M-V without its VV10 term, in PySCF, with all electrons in x2c-TZVPPall and diffuse functions. The polarisability is the electronic part alone, from the dipole in small static fields. The check that follows covers only the members that are marked as within it. On 16 measured polarisabilities (of hydrides, halides, three metallocenes and OsO4), ωB97M-V is off by a mean of 0.31 Å³ (3.6%), which passes the limit of 6% that was set beforehand, as do its trends."], "members": [{"member": "PdCp2", "note": "The methods disagree on the spin of PdCp2: the singlet is lower in B2GP-PLYP-D3(BJ), by up to 0.18 eV. The relaxed PdCp2 is taken as the triplet in every method.", "ωB97M-V": 22.6}, {"member": "PdCp(OH)", "note": "The methods disagree on the spin of PdCp(OH): the singlet is lower in B2GP-PLYP-D3(BJ), by up to 0.06 eV. The relaxed PdCp(OH) is taken as the triplet in every method.", "ωB97M-V": 14.5}, {"member": "Pd(OH)2", "ωB97M-V": 7.48}]}]}